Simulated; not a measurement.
{"film": "amorphous In–Ga–Zn oxide (In:Ga:Zn = 5:1:6)", "defect": "an oxygen vacancy", "method": "Plane-wave PAW DFT in VASP 6.6.1, with the potentials In_d, Ga_d_GW, Zn, O and H, at 450 eV, in a periodic amorphous cell of about 72 metal atoms, made self-consistent at the one k-point (¼, ¼, ¼). Each run begins with a rough one in PBEsol, which in a charged cell gives a BRMIX warning, as it starts from neutral atoms. Every run is a single point at a structure that r²SCAN relaxed in our DFT code, in a cell that a learned potential had quenched. A defect's structure is a minimum from a search about one site. It needn't be the lowest there, nor its charge the stable one. The cell has one defect for about 100 O, and a uniform background cancels any charge. Its O are matched to the perfect film's by the least movement, which also names any vacant site, and a distance from the defect is from the nearest of that site and its H. r²SCAN and LAK are meta-GGAs, and HSE06 is a screened hybrid. A shift is a core electron's binding energy, as XPS sees it, less its element's mean in the perfect cell. An initial-state shift has no hole, and is that of the depth of r²SCAN's 1s level, for the metals too. A shift with the hole comes from the cost in total energy of taking an electron from one atom's O 1s, In 3d, Ga 2p or Zn 2p shell and out of the cell, while the valence electrons relax, without spin, and the atoms and the other core electrons are held. That cost less the 1s level's depth is set against its mean over eight O, or two atoms of that metal, drawn at random from the perfect cell, and the difference is added to the initial-state shift. A defect's cell is aligned with the perfect one on the levels of the half of the atoms that lie furthest from the defect. The atoms described are any hydroxyl's O, the nearest metal to any H on metal and, where electrons are trapped, the nearby metal or pair of metals whose spheres gain most s electrons in r²SCAN. Beside an H, those must also match the metals that hold the electrons in our DFT code. If that leaves no O or no metal, the most changed one is added, which is that within 4 Å whose 1s level the defect moves most, up or down. In, Ga and Zn count as bonded to O within 2.65, 2.35 and 2.5 Å, and to H within 2.45, 2.2 and 2.25, and H to O within 1.3.", "film's_making": "The film is modelled by 7 cubic, periodic and stoichiometric cells of 162 atoms, with no surface and no hydrogen of their own. A learned potential cooled each from a melt, at 10 K/ps from 1,900 to 700 K, at no pressure. 1 more of this film's cells was dropped for beginning to crystallise. r²SCAN relaxed the cells to zero pressure, though a cube keeps a shear stress of about 1 GPa, and aged them: it put a vacancy (neutral, and +2) or a proton at each O, or a hydride beside each metal atom, relaxed, undid that and relaxed again, and kept any form that was over 0.04 eV lower with no O–O or metal–metal bond. A wider search can still find lower ones. A sputtered or ALD film isn't made so, and its structure may differ.", "known_errors": "An initial-state shift can have the wrong sign beside a defect: in our first 450 or so defects, r²SCAN's hole added 0.4 to 1.0 eV at a hydroxyl, and took 0.3 to 1.0 eV from a metal with trapped electrons, 0.2 ± 0.1 from a hydride's metal and 0.1 ± 0.2 from an O beside a vacancy. Beside a charged defect that was alone, with no free carriers, the shifts would be roughly 0.2 eV higher for each positive charge and lower for each negative one, which can be 100% of them, and that isn't added. The few drawn atoms leave the zero of the shifts with a hole unsure by about 0.04 eV, or 8% of a shift of 0.5 eV. In five defects' cells, a cutoff of 600 eV or four k-points moved r²SCAN's shifts by at most 0.01 eV, or 2% of their mean size. Between gases, such shifts were within about 5% of those of PySCF with all electrons, though each metal had only two or three gases. No larger cell was tried, and no second code has repeated a film.", "lab_check": "Against hydroxyls' measured O 1s shifts in eight crystalline hydroxides and oxyhydroxides, r²SCAN's were 14% (0.16 eV) off on average, mostly too small, which passes our bar of 25%. LAK's and HSE06's were 12% off. In amorphous InGaZnO₄, ZnGa₂O₄ and ZnAl₂O₄, seven separations of O 1s from a metal's line, less the same in that metal's own oxide, were 92% (0.23 eV) off in r²SCAN, which misses that bar, though the sources themselves scatter by 0.1 to 0.3 eV. The shifts of metal–metal bonds in GaSe and InSe had the right sign and were 33% too small, but are too few for a test. No shift at a vacancy or a hydride was checked.", "series": "XPS shifts: oxygen vacancies in amorphous In–Ga–Zn oxide (In:Ga:Zn = 5:1:6)", "cell": {"name": "cell 2, site 112", "atoms_with_no_defect": "In30 Ga6 Zn36 O90", "side_Å": 12.76, "film's_density_g/cm³": 6.14}, "charge": "+2", "metals_about_the_vacant_site_in_the_perfect_film": "InZn3", "atoms_within_4_Å_of_the_defect_or_described_below,_by_their_numbers_in_this_cell,_xyz_in_Å": "the vacant site: 0.00 0.00 0.00; Zn 58: 1.24 -0.50 -1.23; O 87: 0.56 1.36 -1.09; Zn 64: -1.34 1.03 -1.73; Zn 63: 1.39 -0.33 2.07; O 131: 0.38 -2.38 -1.01; O 160: -0.48 -0.77 2.49; Zn 55: 1.07 2.65 0.43; O 81: -2.73 -1.08 0.07; O 75: 1.60 1.64 2.07; O 72: -1.48 -0.72 -2.65; In 22: -1.78 -2.34 -1.20; O 76: 2.15 -2.05 1.49; O 150: 3.18 -0.69 -0.84; In 1: -2.68 -0.42 2.16; O 122: -0.64 3.23 1.10; O 119: -3.03 1.56 -0.80; O 105: 1.67 -0.68 -3.23; O 141: -2.10 1.60 2.64; Zn 69: 1.84 2.55 -2.05; Zn 36: -0.24 2.29 2.99; Zn 71: -0.67 -2.69 2.56; In 24: -2.64 2.64 0.89", "atoms": [{"line": "O 1s of atom 81", "is": "the most changed O within 4 Å", "neighbours_(and_how_many_O_each_metal_has)": "In at 2.02 Å (5 O), In at 2.19 Å (6 O), In at 2.20 Å (7 O)", "from_the_defect_Å": 2.93, "in_the_perfect_film": "Zn at 1.98 Å (4 O), In at 2.03 Å (4 O), In at 2.31 Å (7 O), In at 2.35 Å (6 O)", "moved_from_there_Å": 0.29, "initial-state_shift_in_r²SCAN_eV": -0.71, "of_which_the_change_from_the_perfect_film_eV": -0.74, "shift_with_the_hole_eV": {"r²SCAN": -0.91, "LAK": -0.91, "HSE06": -0.91}}, {"line": "Zn 2p of atom 63", "is": "the most changed metal within 4 Å", "neighbours": "O at 1.97, 1.97, 1.98 and 2.11 Å; nearest metal Zn at 2.79 Å", "from_the_defect_Å": 2.51, "in_the_perfect_film": "O at 1.90, 1.95, 1.98 and 2.06 Å; nearest metal Zn at 3.03 Å", "moved_from_there_Å": 0.6, "initial-state_shift_in_r²SCAN_eV": 0.14, "of_which_the_change_from_the_perfect_film_eV": 0.5, "shift_with_the_hole_eV": {"r²SCAN": 0.05, "LAK": 0.05, "HSE06": 0.02}}], "other_atoms_within_4_Å": {"columns": "the atom (and its neighbours), its distance from the defect in Å, its initial-state shift in r²SCAN, and the change in that from the perfect film, in eV", "rows": ["Zn 58 (4 O) 1.82 0.27 0.26", "O 87 (Zn4) 1.83 0.62 0.57", "Zn 64 (4 O, was 5 O) 2.42 0.12 -0.10", "O 131 (InZn3, was In2Zn2) 2.62 0.39 -0.05", "O 160 (InZn3) 2.65 -0.28 -0.19", "Zn 55 (4 O) 2.89 0.19 0.19", "O 75 (InZn3) 3.09 0.37 -0.06", "O 72 (In2Zn2) 3.12 -0.07 -0.34", "In 22 (5 O, was 4 O) 3.18 0.36 0.27", "O 76 (In2Zn2, was In2Zn) 3.32 -0.28 0.42", "O 150 (In2Zn2) 3.36 -0.22 -0.13", "In 1 (6 O) 3.47 -0.76 -0.41", "O 122 (InZn3) 3.48 -0.08 0.06", "O 119 (In2Zn2) 3.50 -0.28 -0.14", "O 105 (GaZn3, was GaZn2) 3.70 -0.02 0.19", "O 141 (In2Zn2) 3.73 -0.21 -0.17", "Zn 69 (4 O) 3.75 0.33 0.26", "Zn 36 (5 O) 3.77 -0.14 -0.09", "Zn 71 (4 O) 3.78 -0.23 -0.31", "In 24 (5 O) 3.84 -0.05 -0.08"]}, "initial-state_shifts_in_r²SCAN_of_the_cell's_89_O": {"mean_change_from_the_perfect_film_of_the_12_within_4_Å_eV": -0.05, "greatest_eV": {"here": 0.68, "at_the_same_sites_in_the_perfect_film": 0.75}, "number_over_+0.8_eV": {"here": 0, "at_the_same_sites_in_the_perfect_film": 0}}, "rough_addition_to_the_shifts_beside_the_defect_if_it_were_alone,_with_no_background_or_free_carriers,_as_a_point_charge_in_the_film's_calculated_static_permittivity_eV": 0.39, "mean_seconds_for_one_hole_on_16_vCPUs,_with_the_last_two_starting_from_r²SCAN's_orbitals": {"the start in PBEsol": 169, "r²SCAN": 318, "LAK": 356, "HSE06": 1971}, "run_times": ["r²SCAN ground state, with core levels and field gradients, in VASP, 2 runs (161 to 162 atoms): 599 to 769 s each on 16 vCPUs (AMD EPYC).", "single points with a core hole in r²SCAN, then LAK, then HSE06, in VASP, 2 runs (161 atoms): 2,645 to 2,988 s each on 16 vCPUs (AMD EPYC).", "LAK ground state, with core levels and field gradients, in VASP (161 atoms): 395 s on 16 vCPUs (AMD EPYC).", "HSE06 ground state, with core levels and field gradients, in VASP (161 atoms): 2,554 s on 16 vCPUs (AMD EPYC)."]}